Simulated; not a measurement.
{"material": "amorphous Ge₀.₆Al₀.₄O₁.₃₁N₀.₃₃ on 4H-SiC", "family": "amorphous insulators on GaN and silicon carbide", "design": {"channel": "4H-SiC", "host": "Ge", "guest": "Al", "share": 0.4, "nitrogen": 0.2}, "what": "one periodic stack of amorphous Ge₀.₆Al₀.₄O₁.₃₁N₀.₃₃ and 4H-SiC(0001), with two interfaces", "formula": "Al17C120Ge26H24N17O64Si120", "method": "Quenched from the melt with the learned potential PET-MAD, and partly relaxed in r²SCAN with the channel's inner planes held. The barriers use this stack's line-up, HSE06 edges for the channel, and dielectric-dependent PBE0 edges for the vibrating glass. The channel is two mirrored halves, whose backs are capped with hydrogen and face each other across a gap.", "check_against_measurements": {"summary": "Barriers for holes were compared with 18 photoemission values from three groups, mostly of simple oxides on GaN. A change of insulator within one group's values was 0.63 eV off, against 1.03 eV for predicting no change, but among the metal oxides alone it was hardly better than predicting no change. Barriers for electrons failed the same check (1.6 eV off, no better than no change), and oxynitrides, the interface's own dipole and the other properties are unchecked.", "properties": {"barrier for holes": {"bar": "missed, with an error in a change of 0.63 eV, where 0.5 was allowed and predicting no change gives 1.03", "least_change_taken_as_resolved": "0.65 eV"}}, "failed": {"barrier for electrons": "an error in a change of 1.63 eV, against a bar of 0.50 and 1.60 for predicting no change"}}, "known_limit": "Against 12 measured cases on GaN and SiC, ten of this method's conduction edges were within about 0.8 eV, as often high as low. MgO's was about 3 eV too low, and that of an oxide of Al and Ti 1.5 eV too high. So a change in the barrier for electrons between insulators was no better than predicting none.", "caveats": ["By our own rule, a cell is partly crystallised if its cations' strongest Bragg peak is over half a perfect crystal's. Glassy ones have 0.15 to 0.4 of it, and some lie between.", "The hybrid's gaps of these glasses can miss those of real films by about 2 eV either way. Silica's is 9.9 eV against a measured 8.9 (Afanas'ev and Stesmans, 2000), and MgO's barriers on GaN are 2.3 eV for holes and 0.1 for electrons, against a measured 1.2 and 2.8 (Supardan and colleagues, 2019)."], "quench_ps": 13.8, "partly_crystallised": false, "strongest_bragg_peak_of_the_cations": 0.26, "barriers_ev": {"electrons": 0.274, "holes": 2.103}, "r2scan_gap_at_one_k_point_ev": 0.048, "largest_force_left_ev_angstrom": 0.334, "structure_from_learned_potential": {"lattice_angstrom": [[9.228, 5.328, 0.0], [-9.228, 5.328, 0.0], [0.0, 0.0, 46.546]], "sites_fractional": [["Si", 0.0023, 0.5053, 0.5886], ["Si", 0.1719, 0.8438, 0.5895], ["Si", 0.0015, 0.0088, 0.5885], ["Si", 0.1668, 0.3365, 0.5877], ["Si", 0.3332, 0.6734, 0.5897], ["Si", 0.3359, 0.1742, 0.5868], ["Si", 0.4981, 0.5012, 0.5891], ["Si", 0.6706, 0.8423, 0.5917], ["Si", 0.5019, 0.0049, 0.5869], ["Si", 0.6666, 0.3416, 0.5899], ["Si", 0.8381, 0.6762, 0.5876], ["Si", 0.8344, 0.1745, 0.5887], ["C", 0.167, 0.6734, 0.5759], ["C", 0.3356, 0.0062, 0.5746], ["C", 0.1698, 0.1719, 0.5742], ["C", 0.3341, 0.5067, 0.5756], ["C", 0.5008, 0.8368, 0.5757], ["C", 0.5022, 0.3382, 0.5744], ["C", 0.667, 0.6721, 0.5767], ["C", 0.8345, 0.0066, 0.575], ["C", 0.6668, 0.1739, 0.5753], ["C", 0.8349, 0.5044, 0.5755], ["C", 0.005, 0.842, 0.5752], ["C", 0.0007, 0.3396, 0.5747], ["Si", 0.1665, 0.6677, 0.535], ["Si", 0.3334, 0.0007, 0.5343], ["Si", 0.167, 0.1674, 0.5343], ["Si", 0.3337, 0.5016, 0.535], ["Si", 0.5004, 0.8335, 0.5351], ["Si", 0.5007, 0.3341, 0.5344], ["Si", 0.6664, 0.6681, 0.5355], ["Si", 0.833, 0.0007, 0.535], ["Si", 0.6668, 0.1681, 0.5348], ["Si", 0.8333, 0.4999, 0.5348], ["Si", 0.001, 0.8348, 0.5348], ["Si", 0.9997, 0.3342, 0.5345], ["C", 0.1667, 0.5, 0.5213], ["C", 0.3333, 0.8333, 0.5213], ["C", 0.1667, 1.0, 0.5213], ["C", 0.3333, 0.3333, 0.5213], ["C", 0.5, 0.6667, 0.5213], ["C", 0.5, 0.1667, 0.5213], ["C", 0.6667, 0.5, 0.5213], ["C", 0.8333, 0.8333, 0.5213], ["C", 0.6667, 1.0, 0.5213], ["C", 0.8333, 0.3333, 0.5213], ["C", 0.0, 0.6667, 0.5213], ["C", 0.0, 0.1667, 0.5213], ["Si", 0.1667, 0.5, 0.4806], ["Si", 0.3333, 0.8333, 0.4806], ["Si", 0.1667, 1.0, 0.4806], ["Si", 0.3333, 0.3333, 0.4806], ["Si", 0.5, 0.6667, 0.4806], ["Si", 0.5, 0.1667, 0.4806], ["Si", 0.6667, 0.5, 0.4806], ["Si", 0.8333, 0.8333, 0.4806], ["Si", 0.6667, 1.0, 0.4806], ["Si", 0.8333, 0.3333, 0.4806], ["Si", 0.0, 0.6667, 0.4806], ["Si", 0.0, 0.1667, 0.4806], ["C", 0.1667, 0.6667, 0.467], ["C", 0.3333, 0.0, 0.467], ["C", 0.1667, 0.1667, 0.467], ["C", 0.3333, 0.5, 0.467], ["C", 0.5, 0.8333, 0.467], ["C", 0.5, 0.3333, 0.467], ["C", 0.6667, 0.6667, 0.467], ["C", 0.8333, 0.0, 0.467], ["C", 0.6667, 0.1667, 0.467], ["C", 0.8333, 0.5, 0.467], ["C", 0.0, 0.8333, 0.467], ["C", 0.0, 0.3333, 0.467], ["Si", 0.1667, 0.6667, 0.4265], ["Si", 0.3333, 0.0, 0.4265], ["Si", 0.1667, 0.1667, 0.4265], ["Si", 0.3333, 0.5, 0.4265], ["Si", 0.5, 0.8333, 0.4265], ["Si", 0.5, 0.3333, 0.4265], ["Si", 0.6667, 0.6667, 0.4265], ["Si", 0.8333, 0.0, 0.4265], ["Si", 0.6667, 0.1667, 0.4265], ["Si", 0.8333, 0.5, 0.4265], ["Si", 0.0, 0.8333, 0.4265], ["Si", 0.0, 0.3333, 0.4265], ["C", 1.0, 0.5, 0.4131], ["C", 0.1667, 0.8333, 0.4131], ["C", 0.0, 0.0, 0.4131], ["C", 0.1667, 0.3333, 0.4131], ["C", 0.3333, 0.6667, 0.4131], ["C", 0.3333, 0.1667, 0.4131], ["C", 0.5, 0.5, 0.4131], ["C", 0.6667, 0.8333, 0.4131], ["C", 0.5, 1.0, 0.4131], ["C", 0.6667, 0.3333, 0.4131], ["C", 0.8333, 0.6667, 0.4131], ["C", 0.8333, 0.1667, 0.4131], ["Si", 1.0, 0.5, 0.3724], ["Si", 0.1667, 0.8333, 0.3724], ["Si", 0.0, 0.0, 0.3724], ["Si", 0.1667, 0.3333, 0.3724], ["Si", 0.3333, 0.6667, 0.3724], ["Si", 0.3333, 0.1667, 0.3724], ["Si", 0.5, 0.5, 0.3724], ["Si", 0.6667, 0.8333, 0.3724], ["Si", 0.5, 1.0, 0.3724], ["Si", 0.6667, 0.3333, 0.3724], ["Si", 0.8333, 0.6667, 0.3724], ["Si", 0.8333, 0.1667, 0.3724], ["C", 0.1667, 0.6667, 0.3588], ["C", 0.3333, 0.0, 0.3588], ["C", 0.1667, 0.1667, 0.3588], ["C", 0.3333, 0.5, 0.3588], ["C", 0.5, 0.8333, 0.3588], ["C", 0.5, 0.3333, 0.3588], ["C", 0.6667, 0.6667, 0.3588], ["C", 0.8333, 0.0, 0.3588], ["C", 0.6667, 0.1667, 0.3588], ["C", 0.8333, 0.5, 0.3588], ["C", 0.0, 0.8333, 0.3588], ["C", 0.0, 0.3333, 0.3588], ["H", 0.1667, 0.6667, 0.3358], ["H", 0.3333, 0.0, 0.3358], ["H", 0.1667, 0.1667, 0.3358], ["H", 0.3333, 0.5, 0.3358], ["H", 0.5, 0.8333, 0.3358], ["H", 0.5, 0.3333, 0.3358], ["H", 0.6667, 0.6667, 0.3358], ["H", 0.8333, 0.0, 0.3358], ["H", 0.6667, 0.1667, 0.3358], ["H", 0.8333, 0.5, 0.3358], ["H", 0.0, 0.8333, 0.3358], ["H", 0.0, 0.3333, 0.3358], ["Si", 0.0024, 0.5017, 0.9994], ["Si", 0.1664, 0.8395, 0.9994], ["Si", 0.9975, 0.999, 0.001], ["Si", 0.1684, 0.3302, 0.9996], ["Si", 0.3335, 0.6661, 0.9994], ["Si", 0.3368, 0.1636, 0.9989], ["Si", 0.5035, 0.4994, 0.9974], ["Si", 0.668, 0.8323, 0.9986], ["Si", 0.505, 0.0028, 0.9986], ["Si", 0.6691, 0.3295, 0.9992], ["Si", 0.8368, 0.6655, 0.9998], ["Si", 0.8345, 0.167, 0.9999], ["C", 0.168, 0.6699, 0.0129], ["C", 0.3368, 0.9998, 0.0135], ["C", 0.1682, 0.164, 0.0135], ["C", 0.3358, 0.4993, 0.0131], ["C", 0.501, 0.833, 0.0125], ["C", 0.5019, 0.3333, 0.0124], ["C", 0.6682, 0.6649, 0.0129], ["C", 0.8323, 0.9996, 0.0139], ["C", 0.6688, 0.1661, 0.0147], ["C", 0.8351, 0.4989, 0.0135], ["C", 0.9986, 0.8334, 0.0145], ["C", 0.0028, 0.3348, 0.0132], ["Si", 0.167, 0.6674, 0.0535], ["Si", 0.3343, 0.0001, 0.0536], ["Si", 0.1673, 0.1663, 0.0538], ["Si", 0.3342, 0.4999, 0.0534], ["Si", 0.5003, 0.8334, 0.0532], ["Si", 0.5003, 0.3337, 0.0532], ["Si", 0.6666, 0.666, 0.0533], ["Si", 0.8326, 0.9997, 0.0539], ["Si", 0.6668, 0.1665, 0.054], ["Si", 0.8335, 0.4996, 0.0537], ["Si", 0.9995, 0.8333, 0.0542], ["Si", 0.0004, 0.3338, 0.0536], ["C", 0.1667, 0.5, 0.0675], ["C", 0.3333, 0.8333, 0.0675], ["C", 0.1667, 1.0, 0.0675], ["C", 0.3333, 0.3333, 0.0675], ["C", 0.5, 0.6667, 0.0675], ["C", 0.5, 0.1667, 0.0675], ["C", 0.6667, 0.5, 0.0675], ["C", 0.8333, 0.8333, 0.0675], ["C", 0.6667, 1.0, 0.0675], ["C", 0.8333, 0.3333, 0.0675], ["C", 0.0, 0.6667, 0.0675], ["C", 0.0, 0.1667, 0.0675], ["Si", 0.1667, 0.5, 0.1082], ["Si", 0.3333, 0.8333, 0.1082], ["Si", 0.1667, 1.0, 0.1082], ["Si", 0.3333, 0.3333, 0.1082], ["Si", 0.5, 0.6667, 0.1082], ["Si", 0.5, 0.1667, 0.1082], ["Si", 0.6667, 0.5, 0.1082], ["Si", 0.8333, 0.8333, 0.1082], ["Si", 0.6667, 1.0, 0.1082], ["Si", 0.8333, 0.3333, 0.1082], ["Si", 0.0, 0.6667, 0.1082], ["Si", 0.0, 0.1667, 0.1082], ["C", 0.1667, 0.6667, 0.1217], ["C", 0.3333, 0.0, 0.1217], ["C", 0.1667, 0.1667, 0.1217], ["C", 0.3333, 0.5, 0.1217], ["C", 0.5, 0.8333, 0.1217], ["C", 0.5, 0.3333, 0.1217], ["C", 0.6667, 0.6667, 0.1217], ["C", 0.8333, 0.0, 0.1217], ["C", 0.6667, 0.1667, 0.1217], ["C", 0.8333, 0.5, 0.1217], ["C", 0.0, 0.8333, 0.1217], ["C", 0.0, 0.3333, 0.1217], ["Si", 0.1667, 0.6667, 0.1623], ["Si", 0.3333, 0.0, 0.1623], ["Si", 0.1667, 0.1667, 0.1623], ["Si", 0.3333, 0.5, 0.1623], ["Si", 0.5, 0.8333, 0.1623], ["Si", 0.5, 0.3333, 0.1623], ["Si", 0.6667, 0.6667, 0.1623], ["Si", 0.8333, 0.0, 0.1623], ["Si", 0.6667, 0.1667, 0.1623], ["Si", 0.8333, 0.5, 0.1623], ["Si", 0.0, 0.8333, 0.1623], ["Si", 0.0, 0.3333, 0.1623], ["C", 1.0, 0.5, 0.1757], ["C", 0.1667, 0.8333, 0.1757], ["C", 0.0, 0.0, 0.1757], ["C", 0.1667, 0.3333, 0.1757], ["C", 0.3333, 0.6667, 0.1757], ["C", 0.3333, 0.1667, 0.1757], ["C", 0.5, 0.5, 0.1757], ["C", 0.6667, 0.8333, 0.1757], ["C", 0.5, 1.0, 0.1757], ["C", 0.6667, 0.3333, 0.1757], ["C", 0.8333, 0.6667, 0.1757], ["C", 0.8333, 0.1667, 0.1757], ["Si", 1.0, 0.5, 0.2164], ["Si", 0.1667, 0.8333, 0.2164], ["Si", 0.0, 0.0, 0.2164], ["Si", 0.1667, 0.3333, 0.2164], ["Si", 0.3333, 0.6667, 0.2164], ["Si", 0.3333, 0.1667, 0.2164], ["Si", 0.5, 0.5, 0.2164], ["Si", 0.6667, 0.8333, 0.2164], ["Si", 0.5, 1.0, 0.2164], ["Si", 0.6667, 0.3333, 0.2164], ["Si", 0.8333, 0.6667, 0.2164], ["Si", 0.8333, 0.1667, 0.2164], ["C", 0.1667, 0.6667, 0.2299], ["C", 0.3333, 0.0, 0.2299], ["C", 0.1667, 0.1667, 0.2299], ["C", 0.3333, 0.5, 0.2299], ["C", 0.5, 0.8333, 0.2299], ["C", 0.5, 0.3333, 0.2299], ["C", 0.6667, 0.6667, 0.2299], ["C", 0.8333, 0.0, 0.2299], ["C", 0.6667, 0.1667, 0.2299], ["C", 0.8333, 0.5, 0.2299], ["C", 0.0, 0.8333, 0.2299], ["C", 0.0, 0.3333, 0.2299], ["H", 0.1667, 0.6667, 0.2529], ["H", 0.3333, 0.0, 0.2529], ["H", 0.1667, 0.1667, 0.2529], ["H", 0.3333, 0.5, 0.2529], ["H", 0.5, 0.8333, 0.2529], ["H", 0.5, 0.3333, 0.2529], ["H", 0.6667, 0.6667, 0.2529], ["H", 0.8333, 0.0, 0.2529], ["H", 0.6667, 0.1667, 0.2529], ["H", 0.8333, 0.5, 0.2529], ["H", 0.0, 0.8333, 0.2529], ["H", 0.0, 0.3333, 0.2529], ["Al", 0.4883, 0.4286, 0.9213], ["Al", 0.2459, 0.3728, 0.7815], ["O", 0.8084, 0.7035, 0.7754], ["O", 0.9018, 0.1012, 0.7222], ["O", 0.2218, 0.6417, 0.903], ["N", 0.998, 0.4278, 0.712], ["N", 0.7706, 0.8142, 0.861], ["O", 0.1926, 0.7275, 0.7417], ["O", 0.1513, 0.8603, 0.9658], ["O", 0.1444, 0.0544, 0.924], ["Ge", 0.2253, 0.8981, 0.827], ["Ge", 0.7951, 0.7156, 0.8892], ["O", 0.5698, 0.6294, 0.8159], ["O", 0.0226, 0.8171, 0.8172], ["O", 0.0576, 0.931, 0.6733], ["N", 0.3508, 0.6139, 0.7075], ["O", 0.8813, 0.9826, 0.8151], ["O", 0.3246, 0.6508, 0.9643], ["N", 0.6677, 0.3696, 0.628], ["Ge", 0.9252, 0.5807, 0.9413], ["N", 0.162, 0.7247, 0.6809], ["Al", 0.7615, 0.0624, 0.8155], ["O", 0.3352, 0.9582, 0.9121], ["O", 0.8711, 0.4049, 0.7692], ["O", 0.6358, 0.0261, 0.6759], ["O", 0.8556, 0.5903, 0.6743], ["Ge", 0.9497, 0.1098, 0.7586], ["O", 0.3203, 0.037, 0.7592], ["O", 0.0096, 0.9936, 0.767], ["Ge", 0.4557, 0.6301, 0.7387], ["Al", 0.0224, 0.8735, 0.942], ["O", 0.8592, 0.6824, 0.6222], ["N", 0.9991, 0.5045, 0.628], ["O", 0.6311, 0.6805, 0.7297], ["O", 0.8315, 0.1671, 0.9653], ["O", 0.644, 0.593, 0.9102], ["Al", 0.9241, 0.8634, 0.7934], ["O", 0.7026, 0.1568, 0.9113], ["N", 0.1665, 0.7949, 0.8589], ["O", 0.6783, 0.4369, 0.8189], ["Ge", 0.4137, 0.169, 0.7872], ["O", 0.1479, 0.3212, 0.6215], ["O", 0.9898, 0.1863, 0.9111], ["O", 0.2041, 0.8655, 0.6247], ["O", 0.1424, 0.3332, 0.8137], ["Ge", 0.8588, 0.1979, 0.893], ["N", 0.6732, 0.8599, 0.6276], ["O", 0.4027, 0.3755, 0.8477], ["Al", 0.2154, 0.2928, 0.8453], ["O", 0.175, 0.4749, 0.6638], ["O", 0.3543, 0.5571, 0.7685], ["O", 0.6006, 0.9072, 0.8246], ["Ge", 0.6255, 0.0936, 0.7592], ["O", 0.3205, 0.6823, 0.625], ["O", 0.0975, 0.2869, 0.7567], ["Ge", 0.8347, 0.3929, 0.7334], ["N", 0.174, 0.3251, 0.9632], ["Ge", 0.2981, 0.5561, 0.8853], ["Al", 0.997, 0.0355, 0.6582], ["Al", 0.6814, 0.1668, 0.9485], ["O", 0.5245, 0.0208, 0.9643], ["O", 0.6736, 0.8229, 0.9642], ["Al", 0.0099, 0.3159, 0.6425], ["O", 0.2053, 0.3036, 0.7033], ["O", 0.1039, 0.1087, 0.8566], ["O", 0.9654, 0.515, 0.8245], ["Ge", 0.6796, 0.0188, 0.6395], ["O", 0.4583, 0.2604, 0.9126], ["N", 0.8454, 0.6716, 0.9627], ["Ge", 0.5182, 0.4429, 0.8177], ["Ge", 0.319, 0.4629, 0.6843], ["O", 0.4518, 0.6878, 0.8665], ["O", 0.3502, 0.1735, 0.6232], ["O", 0.7747, 0.0698, 0.7741], ["O", 0.4903, 0.9097, 0.7512], ["N", 0.5951, 0.1877, 0.7876], ["Ge", 0.7425, 0.3907, 0.8817], ["Al", 0.0086, 0.3847, 0.8377], ["O", 0.8098, 0.45, 0.9179], ["Ge", 0.3176, 0.4954, 0.9489], ["Al", 0.1741, 0.6182, 0.7128], ["Ge", 0.9206, 0.9958, 0.8533], ["O", 0.4592, 0.4283, 0.6756], ["N", 0.504, 0.5131, 0.9597], ["Al", 0.9885, 0.6682, 0.8424], ["O", 0.8429, 0.2506, 0.819], ["N", 0.3405, 0.4629, 0.9119], ["Al", 0.3558, 0.0224, 0.6409], ["O", 0.856, 0.6122, 0.8703], ["N", 0.4605, 0.1617, 0.6696], ["Ge", 0.0081, 0.7597, 0.6864], ["O", 0.7401, 0.4881, 0.7277], ["O", 0.6765, 0.3168, 0.965], ["N", 0.8293, 0.1884, 0.6252], ["O", 0.0112, 0.0194, 0.6222], ["Ge", 0.8381, 0.5266, 0.6396], ["O", 0.2788, 0.8177, 0.7995], ["O", 0.907, 0.3608, 0.8736], ["Ge", 0.4924, 0.3385, 0.6463], ["Ge", 0.3294, 0.0993, 0.9282], ["Ge", 0.5907, 0.7578, 0.8417], ["Al", 0.7782, 0.3634, 0.8026], ["Ge", 0.7847, 0.6609, 0.7398], ["O", 0.9916, 0.0029, 0.9657], ["Ge", 0.3107, 0.8669, 0.7634], ["O", 0.4749, 0.4686, 0.6231], ["O", 0.167, 0.419, 0.8618], ["O", 0.3463, 0.1621, 0.9644], ["Ge", 0.0285, 0.2724, 0.709], ["Ge", 0.5851, 0.1432, 0.6916], ["O", 0.0057, 0.511, 0.9642], ["Al", 0.2056, 0.7935, 0.8975], ["O", 0.5032, 0.0126, 0.623], ["O", 0.3154, 0.0823, 0.8198], ["N", 0.679, 0.2024, 0.7248], ["O", 0.0405, 0.7371, 0.9191], ["Al", 0.6968, 0.6941, 0.9455], ["O", 0.8308, 0.0936, 0.8608], ["O", 0.9425, 0.7748, 0.72], ["N", 0.4005, 0.3335, 0.7868], ["Al", 0.0687, 0.16, 0.941], ["O", 0.8573, 0.8306, 0.9195], ["O", 0.982, 0.1849, 0.6705], ["Ge", 0.1726, 0.6352, 0.6485]]}, "structure_after_r2scan": {"lattice_angstrom": [[9.228, 5.328, 0.0], [-9.228, 5.328, 0.0], [0.0, 0.0, 46.546]], "sites_fractional": [["Si", 0.9991, 0.5006, 0.5884], ["Si", 0.1697, 0.8394, 0.5899], ["Si", 0.0028, 0.0046, 0.5883], ["Si", 0.165, 0.3322, 0.5875], ["Si", 0.3282, 0.6665, 0.591], ["Si", 0.334, 0.171, 0.5863], ["Si", 0.4967, 0.4988, 0.5892], ["Si", 0.6765, 0.841, 0.5924], ["Si", 0.5004, 0.0009, 0.5864], ["Si", 0.6605, 0.3344, 0.5889], ["Si", 0.8362, 0.6697, 0.5881], ["Si", 0.8323, 0.1724, 0.5878], ["C", 0.1657, 0.6699, 0.5763], ["C", 0.3343, 0.0025, 0.5747], ["C", 0.1684, 0.1684, 0.5741], ["C", 0.3323, 0.5033, 0.5761], ["C", 0.5012, 0.8319, 0.5775], ["C", 0.499, 0.3357, 0.5741], ["C", 0.667, 0.6696, 0.5773], ["C", 0.8351, 0.0044, 0.5751], ["C", 0.6638, 0.169, 0.5746], ["C", 0.8317, 0.4991, 0.5754], ["C", 0.0026, 0.8362, 0.5754], ["C", 0.0, 0.3367, 0.5744], ["Si", 0.1663, 0.6671, 0.5351], ["Si", 0.3331, 0.0002, 0.5342], ["Si", 0.1668, 0.1668, 0.5341], ["Si", 0.3332, 0.5011, 0.5351], ["Si", 0.5006, 0.8321, 0.5356], ["Si", 0.5001, 0.3337, 0.5341], ["Si", 0.6666, 0.6679, 0.5356], ["Si", 0.8333, 0.0002, 0.5349], ["Si", 0.6661, 0.1674, 0.5343], ["Si", 0.8328, 0.4992, 0.5347], ["Si", 0.0007, 0.8337, 0.5349], ["Si", 0.9998, 0.3338, 0.5344], ["C", 0.1667, 0.5, 0.5213], ["C", 0.3333, 0.8333, 0.5213], ["C", 0.1667, 1.0, 0.5213], ["C", 0.3333, 0.3333, 0.5213], ["C", 0.5, 0.6667, 0.5213], ["C", 0.5, 0.1667, 0.5213], ["C", 0.6667, 0.5, 0.5213], ["C", 0.8333, 0.8333, 0.5213], ["C", 0.6667, 1.0, 0.5213], ["C", 0.8333, 0.3333, 0.5213], ["C", 0.0, 0.6667, 0.5213], ["C", 0.0, 0.1667, 0.5213], ["Si", 0.1667, 0.5, 0.4806], ["Si", 0.3333, 0.8333, 0.4806], ["Si", 0.1667, 1.0, 0.4806], ["Si", 0.3333, 0.3333, 0.4806], ["Si", 0.5, 0.6667, 0.4806], ["Si", 0.5, 0.1667, 0.4806], ["Si", 0.6667, 0.5, 0.4806], ["Si", 0.8333, 0.8333, 0.4806], ["Si", 0.6667, 1.0, 0.4806], ["Si", 0.8333, 0.3333, 0.4806], ["Si", 0.0, 0.6667, 0.4806], ["Si", 0.0, 0.1667, 0.4806], ["C", 0.1667, 0.6667, 0.467], ["C", 0.3333, 0.0, 0.467], ["C", 0.1667, 0.1667, 0.467], ["C", 0.3333, 0.5, 0.467], ["C", 0.5, 0.8333, 0.467], ["C", 0.5, 0.3333, 0.467], ["C", 0.6667, 0.6667, 0.467], ["C", 0.8333, 0.0, 0.467], ["C", 0.6667, 0.1667, 0.467], ["C", 0.8333, 0.5, 0.467], ["C", 0.0, 0.8333, 0.467], ["C", 0.0, 0.3333, 0.467], ["Si", 0.1667, 0.6667, 0.4265], ["Si", 0.3333, 0.0, 0.4265], ["Si", 0.1667, 0.1667, 0.4265], ["Si", 0.3333, 0.5, 0.4265], ["Si", 0.5, 0.8333, 0.4265], ["Si", 0.5, 0.3333, 0.4265], ["Si", 0.6667, 0.6667, 0.4265], ["Si", 0.8333, 0.0, 0.4265], ["Si", 0.6667, 0.1667, 0.4265], ["Si", 0.8333, 0.5, 0.4265], ["Si", 0.0, 0.8333, 0.4265], ["Si", 0.0, 0.3333, 0.4265], ["C", 1.0, 0.5, 0.4131], ["C", 0.1667, 0.8333, 0.4131], ["C", 0.0, 0.0, 0.4131], ["C", 0.1667, 0.3333, 0.4131], ["C", 0.3333, 0.6667, 0.4131], ["C", 0.3333, 0.1667, 0.4131], ["C", 0.5, 0.5, 0.4131], ["C", 0.6667, 0.8333, 0.4131], ["C", 0.5, 1.0, 0.4131], ["C", 0.6667, 0.3333, 0.4131], ["C", 0.8333, 0.6667, 0.4131], ["C", 0.8333, 0.1667, 0.4131], ["Si", 1.0, 0.5, 0.3724], ["Si", 0.1667, 0.8333, 0.3724], ["Si", 0.0, 0.0, 0.3724], ["Si", 0.1667, 0.3333, 0.3724], ["Si", 0.3333, 0.6667, 0.3724], ["Si", 0.3333, 0.1667, 0.3724], ["Si", 0.5, 0.5, 0.3724], ["Si", 0.6667, 0.8333, 0.3724], ["Si", 0.5, 1.0, 0.3724], ["Si", 0.6667, 0.3333, 0.3724], ["Si", 0.8333, 0.6667, 0.3724], ["Si", 0.8333, 0.1667, 0.3724], ["C", 0.1667, 0.6667, 0.3588], ["C", 0.3333, 0.0, 0.3588], ["C", 0.1667, 0.1667, 0.3588], ["C", 0.3333, 0.5, 0.3588], ["C", 0.5, 0.8333, 0.3588], ["C", 0.5, 0.3333, 0.3588], ["C", 0.6667, 0.6667, 0.3588], ["C", 0.8333, 0.0, 0.3588], ["C", 0.6667, 0.1667, 0.3588], ["C", 0.8333, 0.5, 0.3588], ["C", 0.0, 0.8333, 0.3588], ["C", 0.0, 0.3333, 0.3588], ["H", 0.1667, 0.6667, 0.3358], ["H", 0.3333, 0.0, 0.3358], ["H", 0.1667, 0.1667, 0.3358], ["H", 0.3333, 0.5, 0.3358], ["H", 0.5, 0.8333, 0.3358], ["H", 0.5, 0.3333, 0.3358], ["H", 0.6667, 0.6667, 0.3358], ["H", 0.8333, 0.0, 0.3358], ["H", 0.6667, 0.1667, 0.3358], ["H", 0.8333, 0.5, 0.3358], ["H", 0.0, 0.8333, 0.3358], ["H", 0.0, 0.3333, 0.3358], ["Si", 0.0028, 0.4989, 0.0012], ["Si", 0.1664, 0.8367, 0.9994], ["Si", 0.997, 0.9969, 0.0005], ["Si", 0.1649, 0.327, 0.0003], ["Si", 0.3328, 0.6627, 0.9989], ["Si", 0.3325, 0.163, 0.9999], ["Si", 0.5016, 0.4969, 0.9992], ["Si", 0.6679, 0.8299, 0.9977], ["Si", 0.5002, 0.005, 0.9979], ["Si", 0.6671, 0.3324, 0.001], ["Si", 0.8371, 0.6639, 0.0007], ["Si", 0.8287, 0.166, 0.999], ["C", 0.1688, 0.6685, 0.0129], ["C", 0.3335, 0.9982, 0.0134], ["C", 0.1648, 0.1612, 0.014], ["C", 0.3333, 0.497, 0.0135], ["C", 0.5002, 0.8337, 0.0107], ["C", 0.4983, 0.3307, 0.0135], ["C", 0.6676, 0.6637, 0.0131], ["C", 0.8306, 0.9987, 0.0126], ["C", 0.6642, 0.1647, 0.0142], ["C", 0.8348, 0.4979, 0.0144], ["C", 0.9988, 0.832, 0.0142], ["C", 0.9984, 0.33, 0.0134], ["Si", 0.1678, 0.6678, 0.0536], ["Si", 0.334, 1.0, 0.0537], ["Si", 0.1666, 0.1659, 0.0541], ["Si", 0.3337, 0.4998, 0.0537], ["Si", 0.5004, 0.8342, 0.0527], ["Si", 0.4996, 0.3332, 0.0539], ["Si", 0.667, 0.6664, 0.0536], ["Si", 0.8326, 0.9999, 0.0534], ["Si", 0.6663, 0.1662, 0.054], ["Si", 0.8337, 0.4999, 0.0544], ["Si", 0.0, 0.8335, 0.0542], ["Si", 0.9997, 0.3326, 0.0539], ["C", 0.1667, 0.5, 0.0675], ["C", 0.3333, 0.8333, 0.0675], ["C", 0.1667, 1.0, 0.0675], ["C", 0.3333, 0.3333, 0.0675], ["C", 0.5, 0.6667, 0.0675], ["C", 0.5, 0.1667, 0.0675], ["C", 0.6667, 0.5, 0.0675], ["C", 0.8333, 0.8333, 0.0675], ["C", 0.6667, 1.0, 0.0675], ["C", 0.8333, 0.3333, 0.0675], ["C", 0.0, 0.6667, 0.0675], ["C", 0.0, 0.1667, 0.0675], ["Si", 0.1667, 0.5, 0.1082], ["Si", 0.3333, 0.8333, 0.1082], ["Si", 0.1667, 1.0, 0.1082], ["Si", 0.3333, 0.3333, 0.1082], ["Si", 0.5, 0.6667, 0.1082], ["Si", 0.5, 0.1667, 0.1082], ["Si", 0.6667, 0.5, 0.1082], ["Si", 0.8333, 0.8333, 0.1082], ["Si", 0.6667, 1.0, 0.1082], ["Si", 0.8333, 0.3333, 0.1082], ["Si", 0.0, 0.6667, 0.1082], ["Si", 0.0, 0.1667, 0.1082], ["C", 0.1667, 0.6667, 0.1217], ["C", 0.3333, 0.0, 0.1217], ["C", 0.1667, 0.1667, 0.1217], ["C", 0.3333, 0.5, 0.1217], ["C", 0.5, 0.8333, 0.1217], ["C", 0.5, 0.3333, 0.1217], ["C", 0.6667, 0.6667, 0.1217], ["C", 0.8333, 0.0, 0.1217], ["C", 0.6667, 0.1667, 0.1217], ["C", 0.8333, 0.5, 0.1217], ["C", 0.0, 0.8333, 0.1217], ["C", 0.0, 0.3333, 0.1217], ["Si", 0.1667, 0.6667, 0.1623], ["Si", 0.3333, 0.0, 0.1623], ["Si", 0.1667, 0.1667, 0.1623], ["Si", 0.3333, 0.5, 0.1623], ["Si", 0.5, 0.8333, 0.1623], ["Si", 0.5, 0.3333, 0.1623], ["Si", 0.6667, 0.6667, 0.1623], ["Si", 0.8333, 0.0, 0.1623], ["Si", 0.6667, 0.1667, 0.1623], ["Si", 0.8333, 0.5, 0.1623], ["Si", 0.0, 0.8333, 0.1623], ["Si", 0.0, 0.3333, 0.1623], ["C", 1.0, 0.5, 0.1757], ["C", 0.1667, 0.8333, 0.1757], ["C", 0.0, 0.0, 0.1757], ["C", 0.1667, 0.3333, 0.1757], ["C", 0.3333, 0.6667, 0.1757], ["C", 0.3333, 0.1667, 0.1757], ["C", 0.5, 0.5, 0.1757], ["C", 0.6667, 0.8333, 0.1757], ["C", 0.5, 1.0, 0.1757], ["C", 0.6667, 0.3333, 0.1757], ["C", 0.8333, 0.6667, 0.1757], ["C", 0.8333, 0.1667, 0.1757], ["Si", 1.0, 0.5, 0.2164], ["Si", 0.1667, 0.8333, 0.2164], ["Si", 0.0, 0.0, 0.2164], ["Si", 0.1667, 0.3333, 0.2164], ["Si", 0.3333, 0.6667, 0.2164], ["Si", 0.3333, 0.1667, 0.2164], ["Si", 0.5, 0.5, 0.2164], ["Si", 0.6667, 0.8333, 0.2164], ["Si", 0.5, 1.0, 0.2164], ["Si", 0.6667, 0.3333, 0.2164], ["Si", 0.8333, 0.6667, 0.2164], ["Si", 0.8333, 0.1667, 0.2164], ["C", 0.1667, 0.6667, 0.2299], ["C", 0.3333, 0.0, 0.2299], ["C", 0.1667, 0.1667, 0.2299], ["C", 0.3333, 0.5, 0.2299], ["C", 0.5, 0.8333, 0.2299], ["C", 0.5, 0.3333, 0.2299], ["C", 0.6667, 0.6667, 0.2299], ["C", 0.8333, 0.0, 0.2299], ["C", 0.6667, 0.1667, 0.2299], ["C", 0.8333, 0.5, 0.2299], ["C", 0.0, 0.8333, 0.2299], ["C", 0.0, 0.3333, 0.2299], ["H", 0.1667, 0.6667, 0.2529], ["H", 0.3333, 0.0, 0.2529], ["H", 0.1667, 0.1667, 0.2529], ["H", 0.3333, 0.5, 0.2529], ["H", 0.5, 0.8333, 0.2529], ["H", 0.5, 0.3333, 0.2529], ["H", 0.6667, 0.6667, 0.2529], ["H", 0.8333, 0.0, 0.2529], ["H", 0.6667, 0.1667, 0.2529], ["H", 0.8333, 0.5, 0.2529], ["H", 0.0, 0.8333, 0.2529], ["H", 0.0, 0.3333, 0.2529], ["Al", 0.4871, 0.3863, 0.9275], ["Al", 0.2389, 0.3179, 0.7824], ["O", 0.7768, 0.6416, 0.7779], ["O", 0.8811, 0.0473, 0.7219], ["O", 0.2194, 0.5961, 0.9042], ["N", 0.9577, 0.3673, 0.7129], ["N", 0.7641, 0.7409, 0.8584], ["O", 0.1527, 0.6556, 0.7446], ["O", 0.1585, 0.8553, 0.965], ["O", 0.1574, 0.0304, 0.9238], ["Ge", 0.2006, 0.8287, 0.8283], ["Ge", 0.7873, 0.6628, 0.8904], ["O", 0.5477, 0.5492, 0.8177], ["O", 0.002, 0.7479, 0.8171], ["O", 0.9476, 0.8525, 0.6732], ["N", 0.3184, 0.5725, 0.7099], ["O", 0.868, 0.9287, 0.8159], ["O", 0.3262, 0.6401, 0.9637], ["N", 0.653, 0.3516, 0.6269], ["Ge", 0.9179, 0.56, 0.9442], ["N", 0.1198, 0.6811, 0.6825], ["Al", 0.7373, 0.9923, 0.8115], ["O", 0.3259, 0.9146, 0.9127], ["O", 0.8411, 0.337, 0.7715], ["O", 0.6246, 0.0076, 0.6755], ["O", 0.8137, 0.5355, 0.6749], ["Ge", 0.9419, 0.0522, 0.757], ["O", 0.3121, 0.9653, 0.7604], ["O", 0.9862, 0.9255, 0.7667], ["Ge", 0.4338, 0.6125, 0.7414], ["Al", 0.0185, 0.8547, 0.9414], ["O", 0.8477, 0.6658, 0.6231], ["N", 0.9885, 0.4951, 0.6271], ["O", 0.6041, 0.6371, 0.7319], ["O", 0.8062, 0.1669, 0.9646], ["O", 0.6467, 0.5472, 0.9139], ["Al", 0.9035, 0.8017, 0.7943], ["O", 0.6959, 0.1498, 0.9093], ["N", 0.138, 0.7298, 0.8608], ["O", 0.6518, 0.3458, 0.8239], ["Ge", 0.3977, 0.0961, 0.7893], ["O", 0.1471, 0.3152, 0.6215], ["O", 0.9891, 0.1589, 0.9155], ["O", 0.2021, 0.8626, 0.6251], ["O", 0.1378, 0.2838, 0.8156], ["Ge", 0.8488, 0.1397, 0.8962], ["N", 0.7052, 0.8741, 0.6299], ["O", 0.3849, 0.3038, 0.8509], ["Al", 0.2005, 0.2334, 0.8475], ["O", 0.1463, 0.4434, 0.6658], ["O", 0.3417, 0.5006, 0.7697], ["O", 0.5884, 0.8355, 0.8241], ["Ge", 0.6013, 0.0183, 0.7586], ["O", 0.3069, 0.6649, 0.6268], ["O", 0.087, 0.2244, 0.7599], ["Ge", 0.8008, 0.3325, 0.736], ["N", 0.1728, 0.3172, 0.964], ["Ge", 0.2895, 0.5025, 0.8865], ["Al", 0.8936, 0.9444, 0.6506], ["Al", 0.6709, 0.1902, 0.9472], ["O", 0.5055, 0.0396, 0.9628], ["O", 0.6755, 0.8123, 0.9632], ["Al", 0.0017, 0.2837, 0.6426], ["O", 0.1679, 0.2579, 0.7017], ["O", 0.0781, 0.0535, 0.8584], ["O", 0.9467, 0.4465, 0.8255], ["Ge", 0.6748, 0.0218, 0.6393], ["O", 0.481, 0.2218, 0.9196], ["N", 0.8483, 0.665, 0.963], ["Ge", 0.4983, 0.3649, 0.8205], ["Ge", 0.2906, 0.4255, 0.6866], ["O", 0.4424, 0.6316, 0.8672], ["O", 0.3491, 0.1696, 0.6227], ["O", 0.7551, 0.001, 0.7721], ["O", 0.4615, 0.8136, 0.7532], ["N", 0.5736, 0.0981, 0.7905], ["Ge", 0.7618, 0.3404, 0.8877], ["Al", 0.0047, 0.324, 0.8361], ["O", 0.8222, 0.4049, 0.9228], ["Ge", 0.32, 0.4825, 0.9493], ["Al", 0.1326, 0.5619, 0.7126], ["Ge", 0.8959, 0.9356, 0.8545], ["O", 0.4318, 0.3976, 0.6756], ["N", 0.5039, 0.5025, 0.9614], ["Al", 0.965, 0.5993, 0.8428], ["O", 0.8317, 0.1771, 0.8211], ["N", 0.3388, 0.4173, 0.9141], ["Al", 0.3529, 0.0178, 0.6398], ["O", 0.8333, 0.5347, 0.8728], ["N", 0.4452, 0.1413, 0.6704], ["Ge", 0.9585, 0.7085, 0.6872], ["O", 0.7008, 0.4241, 0.7318], ["O", 0.6716, 0.3359, 0.9664], ["N", 0.8223, 0.1877, 0.6243], ["O", 0.0137, 0.0099, 0.6225], ["Ge", 0.823, 0.503, 0.6388], ["O", 0.2584, 0.7456, 0.8021], ["O", 0.8962, 0.2997, 0.8739], ["Ge", 0.4825, 0.3309, 0.6451], ["Ge", 0.3348, 0.0534, 0.9336], ["Ge", 0.5783, 0.6873, 0.8416], ["Al", 0.7592, 0.2868, 0.8054], ["Ge", 0.7468, 0.602, 0.7419], ["O", 0.9974, 0.9931, 0.965], ["Ge", 0.2799, 0.7871, 0.7657], ["O", 0.4776, 0.4705, 0.6235], ["O", 0.1544, 0.3626, 0.8639], ["O", 0.3273, 0.1588, 0.9647], ["Ge", 0.9848, 0.2121, 0.7042], ["Ge", 0.5577, 0.1089, 0.6927], ["O", 0.0097, 0.5036, 0.9661], ["Al", 0.1954, 0.7456, 0.899], ["O", 0.5031, 0.0049, 0.623], ["O", 0.2949, 0.0124, 0.8214], ["N", 0.6417, 0.1399, 0.7273], ["O", 0.0303, 0.7031, 0.9197], ["Al", 0.6907, 0.6743, 0.9461], ["O", 0.7935, 0.0079, 0.8695], ["O", 0.9121, 0.7058, 0.7234], ["N", 0.3852, 0.262, 0.7891], ["Al", 0.1014, 0.1502, 0.9414], ["O", 0.8524, 0.8018, 0.917], ["O", 0.9382, 0.1329, 0.6678], ["Ge", 0.1521, 0.6085, 0.6494]]}, "definitions": "The barrier for holes is the channel's valence edge less the insulator's, and that for electrons is the insulator's conduction edge less the channel's. By our own rule, the glass's valence edge passes over one filled level for every 20 anions, which in oxides usually puts it 0.2 to 0.7 eV under the highest, and with nitrogen can put it further. Its conduction edge passes over up to as many empty levels that are spread over fewer than ten atoms.", "run_times": ["r²SCAN and HSE06 on the channel's crystal (8 atoms): 8 s on 16 vCPUs (Intel Xeon).", "melt, quench and vibrations of the glass with PET-MAD, 6 runs (119 atoms): 2,184 to 2,567 s each on 4 vCPUs (AMD EPYC).", "r²SCAN relaxation of the glass in the DFT code, 6 runs (119 atoms): 237 to 521 s each on 16 vCPUs (Intel Xeon).", "levels of the glass in the DFT code, once with HSE06 and twice with dielectric-dependent PBE0, 6 runs (119 atoms): 256 to 928 s each on 16 vCPUs (AMD EPYC, Intel Xeon).", "melt and quench of the insulator on the channel with PET-MAD, 10 runs (292 atoms): 1,100 to 2,291 s each on 16 vCPUs (AMD EPYC).", "r²SCAN relaxation of the stack in the DFT code, 10 runs (388 atoms): 215 to 598 s each on 16 vCPUs (AMD EPYC, Intel Xeon)."]}